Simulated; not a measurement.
{"formula": "Sb2SeS2", "space_group": "Pnma", "property": "surface energy and band edges", "of": {"face": "(1 0 0)", "termination": "S, with SbS at 0.34 Å beneath it as cut"}, "method": {"name": "r²SCAN+rVV10 on a slab, with HSE06 for the band edges that are marked so", "program": "dft", "known_error": "In our tests on ten faces, ionisation energies were on average 0.4 eV off in HSE06 and 0.8 in r²SCAN, and up to 1.1 and 1.7 too low (MgO), and seven faces' affinities 0.3 and 0.4 eV off on average, and up to 0.9 and 1.2; the surface energy is untested."}, "notes": ["The cut breaks 3.1 Sb–S (2.56 Å) bonds per nm², besides 6.2 Sb–S (3.18 to 3.21 Å) and 3.1 Sb–Se (3.43 Å) contacts, for the two new faces together.", "The slab is bare and stoichiometric. A learned potential (PET-OMat) chose its cut and starting positions, from which r²SCAN+rVV10 relaxed it, with its middle held. A reconstruction may have been missed.", "The values leave out spin–orbit coupling.", "The remaining notes are on the crystal's structure and ground state.", "Without spin–orbit coupling, a narrow gap in r²SCAN+rVV10 of a compound of Sb, Te, Hg or Tl can be too wide as well as too narrow."], "caution": "Some of these results are doubtful; see the notes after them.", "structure": {"cell": {"a": 8.658, "b": 5.49, "c": 11.823}, "sites": [["Sb", "4c", 0.138, 0.25, 0.2345], ["Sb", "4c", 0.1504, 0.25, 0.9054], ["Se", "4c", 0.3411, 0.25, 0.0732], ["S", "4c", 0.3635, 0.25, 0.7662], ["S", "4c", 0.4018, 0.25, 0.3962]], "relaxed_in": "r²SCAN+rVV10", "starting_structure": "a calculated one from the Alexandria database", "slab": {"atoms": 60, "thickness_A": 26.0, "surface_cell": {"a": 5.49, "b": 11.82, "gamma": 90.0}}}, "values": {"surface_energy_J_per_m2": null, "ionisation_energy_eV": 5.03, "electron_affinity_eV": 4.5, "ionisation_energy_hse06_eV": 5.12, "electron_affinity_hse06_eV": 4.39, "gap_at_face_eV": 0.53, "tensile_surface_stress_averaged_over_directions_N_per_m": 0.2, "outer_atoms_move_out_from_slab_middle_A": {"S": -0.11}}, "ground_state": {"method": "r²SCAN+rVV10", "program": "dft", "energy_above_hull_meV_per_atom": 89, "magnetic_order": "none"}, "notes_on_the_results": {"notes": ["Relaxed in a learned potential, the crystal would itself distort in this face's cell. That may have lowered the surface energy by up to 0.06 J/m², so it isn't given as a value. The slab's free planes may have distorted too, so its other values are less sure.", "The surface stress isn't converged with thickness: a thinner slab gives 0.4 N/m.", "The final run, on a finer mesh than the relaxation's, leaves forces of up to 0.13 eV/Å, so the moves are rough.", "The remaining notes are on the crystal's structure and ground state.", "Another structure of this formula, one built by analogy with a form of Sb₂Te₂Se, in space group R-3m, whose strongest bonds, judged by their lengths, form layers, lies 13 meV per atom below the crystal."]}, "run_times": {"this_property": ["The learned potential PET-OMat, first guess at the structure, which DFT may not use (20 atoms): 12 s on 4 vCPUs (AMD EPYC).", "The learned potential PET-OMat, screening and relaxations of candidate slabs, 3 runs (at most 128 atoms): from 1.7 min (1 face) to 12 min (16 faces) on 16 vCPUs (AMD EPYC), summing to 16 min.", "r²SCAN+rVV10 relaxation in a fixed cell, 8 runs (cell with vacuum): from 28 s (40 atoms, 10 k-points, 5 steps) to 4.4 min (100 atoms, 6 k-points, 9 steps) on 16 vCPUs (AMD EPYC), summing to 13 min.", "r²SCAN+rVV10 single point, 13 runs: from 10 s (20 atoms, 72 k-points) to 96 s (100 atoms, 9 k-points, cell with vacuum) on 16 vCPUs (AMD EPYC), summing to 7.9 min.", "r²SCAN+rVV10 single point with band energies, 5 runs: from 10 s (20 atoms, 54 k-points, bands at 1 k-point) to 4.2 min (100 atoms, 9 k-points, bands at 12 k-points, cell with vacuum) on 16 vCPUs (AMD EPYC), summing to 9.8 min.", "r²SCAN+rVV10 single point with band energies (20 atoms, 32 k-points, bands at 1 k-point): 19 s on 4 vCPUs (AMD EPYC).", "HSE06 single point with band energies (20 atoms, 32 k-points, bands at 3 k-points): 56 s on 32 vCPUs (AMD EPYC).", "HSE06 single point, 2 runs (40 atoms, cell with vacuum): 67 s (4 k-points) and 1.7 min (6 k-points) on 16 vCPUs (AMD EPYC).", "Together these used 14 vCPU-hours.", "These runs were for 4 cuts of its faces together."]}}